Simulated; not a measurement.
{"series": "Responses to fields and strains: AlN with 4 Mg on cation sites and 4 X on cation sites, in a cell of 48 formula units, as a film at +3% strain", "what_changes": "the element X", "about": "These values are gathered from the members' own records, and the series may have further members that aren't given here. A pair of members is compared in the methods that have both. The methods disagree on it if two put it in opposite orders, each by more than any stated margin, and it's otherwise too close to tell if one is within that margin. Signs are counted likewise. A percentage is null where the mean size is within the margin. Agreement between methods doesn't show that they're right.", "quantities": [{"quantity": "the wurtzite phase's static permittivity along c", "methods_and_checks": ["DFT, for one domain at 0 K, from structures that the learned potential PET-MAD proposed. Each functional has its own relaxations. Against measurements, the static permittivity of stress-free cells in r²SCAN+rVV10 had errors of −35 to +15% (9 values) in AlN and its alloys."], "members": [{"member": "Ti", "r²SCAN+rVV10": 12.21, "r²SCAN": 12.16, "PBEsol": 13.36, "LDA": 13.1}, {"member": "Zr", "r²SCAN+rVV10": 12.45, "r²SCAN": 12.4, "PBEsol": 13.6, "LDA": 13.31}, {"member": "Hf", "r²SCAN+rVV10": 12.03, "r²SCAN": 11.99, "PBEsol": 13.12, "LDA": 12.83}, {"member": "Si", "r²SCAN+rVV10": 9.95, "r²SCAN": 9.94, "PBEsol": 10.78, "LDA": 10.5}], "agreement": {"margin": 0.05, "all methods": {"on_each_member's_sign": {"agree": 4, "disagree": 0}, "on_each_pair's_order": {"agree": 6, "disagree": 0}}, "r²SCAN against r²SCAN+rVV10": {"on_each_member's_sign": {"agree": 4, "disagree": 0}, "on_each_pair's_order": {"agree": 6, "disagree": 0}, "mean_difference": -0.0375, "mean_absolute_difference_as_percent_of_the_mean_size": 0.3, "mean_absolute_difference_in_changes_between_members_as_percent_of_their_mean_size": 1.7}, "PBEsol against r²SCAN+rVV10": {"on_each_member's_sign": {"agree": 4, "disagree": 0}, "on_each_pair's_order": {"agree": 6, "disagree": 0}, "mean_difference": 1.05, "mean_absolute_difference_as_percent_of_the_mean_size": 9.0, "mean_absolute_difference_in_changes_between_members_as_percent_of_their_mean_size": 13.3}, "LDA against r²SCAN+rVV10": {"on_each_member's_sign": {"agree": 4, "disagree": 0}, "on_each_pair's_order": {"agree": 6, "disagree": 0}, "mean_difference": 0.775, "mean_absolute_difference_as_percent_of_the_mean_size": 6.6, "mean_absolute_difference_in_changes_between_members_as_percent_of_their_mean_size": 14.1}}}, {"quantity": "the wurtzite phase's e33, in C/m²", "methods_and_checks": ["DFT, for one domain at 0 K, from structures that the learned potential PET-MAD proposed. Each functional has its own relaxations. Against measurements, the constants e of stress-free cells in r²SCAN+rVV10 had errors of −13 to +24% (14 values) in AlN and its alloys."], "members": [{"member": "Ti", "r²SCAN+rVV10": 2.69, "r²SCAN": 2.61, "PBEsol": 2.88, "LDA": 3.0}, {"member": "Zr", "r²SCAN+rVV10": 2.78, "r²SCAN": 2.68, "PBEsol": 2.97, "LDA": 3.09}, {"member": "Hf", "r²SCAN+rVV10": 2.78, "r²SCAN": 2.68, "PBEsol": 2.95, "LDA": 3.06}, {"member": "Si", "r²SCAN+rVV10": 2.15, "r²SCAN": 2.08, "PBEsol": 2.28, "LDA": 2.36}], "agreement": {"margin": 0.015, "all methods": {"on_each_member's_sign": {"agree": 4, "disagree": 0}, "on_each_pair's_order": {"agree": 5, "disagree": 0, "too_close_to_tell": 1}}, "r²SCAN against r²SCAN+rVV10": {"on_each_member's_sign": {"agree": 4, "disagree": 0}, "on_each_pair's_order": {"agree": 5, "disagree": 0, "too_close_to_tell": 1}, "mean_difference": -0.0875, "mean_absolute_difference_as_percent_of_the_mean_size": 3.4, "mean_absolute_difference_in_changes_between_members_as_percent_of_their_mean_size": 5.6}, "PBEsol against r²SCAN+rVV10": {"on_each_member's_sign": {"agree": 4, "disagree": 0}, "on_each_pair's_order": {"agree": 5, "disagree": 0, "too_close_to_tell": 1}, "mean_difference": 0.17, "mean_absolute_difference_as_percent_of_the_mean_size": 6.5, "mean_absolute_difference_in_changes_between_members_as_percent_of_their_mean_size": 10.1}, "LDA against r²SCAN+rVV10": {"on_each_member's_sign": {"agree": 4, "disagree": 0}, "on_each_pair's_order": {"agree": 5, "disagree": 0, "too_close_to_tell": 1}, "mean_difference": 0.278, "mean_absolute_difference_as_percent_of_the_mean_size": 10.7, "mean_absolute_difference_in_changes_between_members_as_percent_of_their_mean_size": 16.7}}}, {"quantity": "the wurtzite phase's d33 with its plane clamped, in pm/V", "methods_and_checks": ["DFT, for one domain at 0 K, from structures that the learned potential PET-MAD proposed. Each functional has its own relaxations. Against measurements, the constants d of stress-free cells in r²SCAN+rVV10 had errors of −22 to +28% (9 values) in AlN and its alloys."], "members": [{"member": "Ti", "r²SCAN+rVV10": 12.34, "r²SCAN": 11.74, "PBEsol": 15.1, "LDA": 15.37}, {"member": "Zr", "r²SCAN+rVV10": 12.91, "r²SCAN": 12.29, "PBEsol": 15.81, "LDA": 15.98}, {"member": "Hf", "r²SCAN+rVV10": 12.97, "r²SCAN": 12.34, "PBEsol": 15.75, "LDA": 15.85}, {"member": "Si", "r²SCAN+rVV10": 7.86, "r²SCAN": 7.54, "PBEsol": 9.24, "LDA": 9.19}], "agreement": {"margin": 0.05, "all methods": {"on_each_member's_sign": {"agree": 4, "disagree": 0}, "on_each_pair's_order": {"agree": 5, "disagree": 1}}, "r²SCAN against r²SCAN+rVV10": {"on_each_member's_sign": {"agree": 4, "disagree": 0}, "on_each_pair's_order": {"agree": 5, "disagree": 0, "too_close_to_tell": 1}, "mean_difference": -0.543, "mean_absolute_difference_as_percent_of_the_mean_size": 4.7, "mean_absolute_difference_in_changes_between_members_as_percent_of_their_mean_size": 6.0}, "PBEsol against r²SCAN+rVV10": {"on_each_member's_sign": {"agree": 4, "disagree": 0}, "on_each_pair's_order": {"agree": 5, "disagree": 1}, "mean_difference": 2.46, "mean_absolute_difference_as_percent_of_the_mean_size": 21.3, "mean_absolute_difference_in_changes_between_members_as_percent_of_their_mean_size": 28.8}, "LDA against r²SCAN+rVV10": {"on_each_member's_sign": {"agree": 4, "disagree": 0}, "on_each_pair's_order": {"agree": 5, "disagree": 1}, "mean_difference": 2.58, "mean_absolute_difference_as_percent_of_the_mean_size": 22.4, "mean_absolute_difference_in_changes_between_members_as_percent_of_their_mean_size": 33.8}}}, {"quantity": "the wurtzite phase's thickness coupling kt², in %", "methods_and_checks": ["DFT, for one domain at 0 K, from structures that the learned potential PET-MAD proposed. Each functional has its own relaxations. Against measurements, the coupling of stress-free cells in r²SCAN+rVV10 had errors of −4 to +94% (7 values) in AlN and its alloys."], "members": [{"member": "Ti", "r²SCAN+rVV10": 23.5, "r²SCAN": 22.1, "PBEsol": 26.9, "LDA": 28.5}, {"member": "Zr", "r²SCAN+rVV10": 24.5, "r²SCAN": 23.1, "PBEsol": 28.1, "LDA": 29.5}, {"member": "Hf", "r²SCAN+rVV10": 25.3, "r²SCAN": 23.8, "PBEsol": 28.6, "LDA": 30.0}, {"member": "Si", "r²SCAN+rVV10": 16.1, "r²SCAN": 15.1, "PBEsol": 18.1, "LDA": 18.9}], "agreement": {"margin": 0.15, "all methods": {"on_each_member's_sign": {"agree": 4, "disagree": 0}, "on_each_pair's_order": {"agree": 6, "disagree": 0}}, "r²SCAN against r²SCAN+rVV10": {"on_each_member's_sign": {"agree": 4, "disagree": 0}, "on_each_pair's_order": {"agree": 6, "disagree": 0}, "mean_difference": -1.32, "mean_absolute_difference_as_percent_of_the_mean_size": 5.9, "mean_absolute_difference_in_changes_between_members_as_percent_of_their_mean_size": 5.2}, "PBEsol against r²SCAN+rVV10": {"on_each_member's_sign": {"agree": 4, "disagree": 0}, "on_each_pair's_order": {"agree": 6, "disagree": 0}, "mean_difference": 3.08, "mean_absolute_difference_as_percent_of_the_mean_size": 13.8, "mean_absolute_difference_in_changes_between_members_as_percent_of_their_mean_size": 17.1}, "LDA against r²SCAN+rVV10": {"on_each_member's_sign": {"agree": 4, "disagree": 0}, "on_each_pair's_order": {"agree": 6, "disagree": 0}, "mean_difference": 4.37, "mean_absolute_difference_as_percent_of_the_mean_size": 19.6, "mean_absolute_difference_in_changes_between_members_as_percent_of_their_mean_size": 24.1}}}, {"quantity": "the wurtzite phase's C33, in GPa", "methods_and_checks": ["DFT, for one domain at 0 K, from structures that the learned potential PET-MAD proposed. Each functional has its own relaxations. Against measurements, the stiffness of stress-free cells in r²SCAN+rVV10 had errors of −16 to +14% (19 values) in AlN and its alloys."], "members": [{"member": "Ti", "r²SCAN+rVV10": 218.0, "r²SCAN": 222.0, "PBEsol": 191.0, "LDA": 195.0}, {"member": "Zr", "r²SCAN+rVV10": 215.0, "r²SCAN": 218.0, "PBEsol": 188.0, "LDA": 193.0}, {"member": "Hf", "r²SCAN+rVV10": 214.0, "r²SCAN": 217.0, "PBEsol": 188.0, "LDA": 193.0}, {"member": "Si", "r²SCAN+rVV10": 274.0, "r²SCAN": 276.0, "PBEsol": 246.0, "LDA": 256.0}], "agreement": {"margin": 1.5, "all methods": {"on_each_member's_sign": {"agree": 4, "disagree": 0}, "on_each_pair's_order": {"agree": 5, "disagree": 0, "too_close_to_tell": 1}}, "r²SCAN against r²SCAN+rVV10": {"on_each_member's_sign": {"agree": 4, "disagree": 0}, "on_each_pair's_order": {"agree": 5, "disagree": 0, "too_close_to_tell": 1}, "mean_difference": 3.0, "mean_absolute_difference_as_percent_of_the_mean_size": 1.3, "mean_absolute_difference_in_changes_between_members_as_percent_of_their_mean_size": 3.3}, "PBEsol against r²SCAN+rVV10": {"on_each_member's_sign": {"agree": 4, "disagree": 0}, "on_each_pair's_order": {"agree": 5, "disagree": 0, "too_close_to_tell": 1}, "mean_difference": -27.0, "mean_absolute_difference_as_percent_of_the_mean_size": 11.7, "mean_absolute_difference_in_changes_between_members_as_percent_of_their_mean_size": 3.3}, "LDA against r²SCAN+rVV10": {"on_each_member's_sign": {"agree": 4, "disagree": 0}, "on_each_pair's_order": {"agree": 5, "disagree": 0, "too_close_to_tell": 1}, "mean_difference": -21.0, "mean_absolute_difference_as_percent_of_the_mean_size": 9.1, "mean_absolute_difference_in_changes_between_members_as_percent_of_their_mean_size": 8.7}}}]}